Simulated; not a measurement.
{"formula": "RbBi2", "space_group": "Fd-3m", "property": "sound speeds, the Debye temperature, and rough estimates of the thermal conductivity", "method": {"name": "Christoffel's equation for sound, starting from the crystal as relaxed in r²SCAN", "program": "dft", "run_in": "r²SCAN", "by_quantity": ["Debye temperature, longitudinal speed of sound, transverse speed of sound: r²SCAN, from the elastic constants"], "in_general": "The elastic constants, from strained cells in the ground state's own method, give the speeds and the Debye temperature. Cahill's model gives the conductivity of a glass, and Slack's formula a rough one for the crystal, with no scattering calculated and the anharmonicity guessed from Poisson's ratio. In our test on 51 measured crystals, with r²SCAN's elastic constants, Slack's was typically off by a factor of 2.6, either way. The ground state's own program gives the stresses. Our own scripts fit the elastic constants to them, and apply the published formulas."}, "structure": {"origin_choice": 2, "cell": {"a": 9.628}, "sites": [["Rb", "8a", 0.125, 0.125, 0.125], ["Bi", "16d", 0.5, 0.5, 0.5]], "relaxed_in": "r²SCAN", "starting_structure": "a calculated one from the Materials Project"}, "values": {"longitudinal_sound_speed_of_a_polycrystal_in_km/s": 2.44, "shear_sound_speed_of_a_polycrystal_in_km/s": 1.15, "Debye_mean_of_the_sound_speeds_in_km/s": 1.29, "highest_sound_speed_in_any_direction_in_km/s": 2.47, "lowest_sound_speed_in_any_direction_in_km/s": 1.12, "acoustic_impedance_of_a_polycrystal_in_MRayl": 18.3, "Debye_temperature_from_the_elastic_constants_in_K": 115, "least_lattice_thermal_conductivity_at_300_K_by_Cahill's_model_in_W/(m_K)": 0.23, "lattice_thermal_conductivity_at_300_K_by_Slack's_formula_in_W/(m_K)": null}, "notes_on_the_results": {"notes": ["Sound, from the elastic constants by the DFT code's r²SCAN: in a polycrystal 2.44 km/s lengthwise and 1.15 in shear, from a bulk modulus of 31.4 GPa, a shear modulus of 9.9 GPa and a density of 7.49 g/cm³. Its acoustic impedance is 18.3 MRayl.", "The three waves' speeds in km/s are 2.47, 1.12 and 1.12 along a. Over all directions they range from 1.12 to 2.47.", "Debye temperature: 115 K, from a mean speed of 1.29 km/s, which is over the single crystal's directions and weights the slowest waves most.", "Cahill's model gives 0.23 W/(m K) at 300 K for the conductivity that its lattice would have as a glass, which is roughly the least that it could have.", "In r²SCAN it is a metal, whose electrons carry and scatter heat, so Slack's estimate is left out."]}, "run_times": {"this_calculation": ["r²SCAN relaxation in a fixed cell for the elastic constants, 2 runs (6 atoms, 10×10×10 k-mesh, 3 steps): 21 to 45 s each on 16 vCPUs (AMD EPYC)."]}}